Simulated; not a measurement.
{"formula": "SrIrInSn", "space_group": "R3m", "property": "electric field gradients and quadrupole couplings", "method": {"name": "r²SCAN", "program": "dft", "known_error": "These runs use's own PAW data, which differ from the ground state's."}, "notes": ["The gradients are for atoms at rest. Vzz is the tensor's principal value of largest size. A coupling is the size of eQVzz/h, for the isotope's tabulated quadrupole moment Q (Stone, IAEA, INDC(NDS)-0833, 2021).", "Spin–orbit coupling is left out, which can move the gradients at and beside Ir, In and Sn. In our tests it moved some heavy elements' by next to nothing, and Bi's in Bi₂Se₃ by over half."], "caution": "Some of these results are doubtful; see the notes after them.", "values": {"sites": {"Sr": {"Vzz_1e21_V_per_m2": -5.34, "asymmetry": 0.0, "isotope": "87Sr", "quadrupole_coupling_size_MHz": 39.4, "highest_NQR_line_MHz": 6.57}, "Ir": {"Vzz_1e21_V_per_m2": 18.3, "asymmetry": 0.0, "Vzz_axis": "along c", "isotope": "191Ir", "quadrupole_coupling_size_MHz": 362, "highest_NQR_line_MHz": 181}, "In": {"Vzz_1e21_V_per_m2": 9.53, "asymmetry": 0.0, "isotope": "115In", "quadrupole_coupling_size_MHz": 178, "highest_NQR_line_MHz": 29.7}, "Sn": {"Vzz_1e21_V_per_m2": 21.3, "asymmetry": 0.0}}}, "structure": {"cell": {"a": 4.57, "c": 17.328}, "sites": [["Sr", "3a", 0, 0, 0], ["Ir", "3a", 0, 0, 0.1837], ["In", "3a", 0, 0, 0.7915], ["Sn", "3a", 0, 0, 0.549]], "relaxed_in": "r²SCAN", "starting_structure": "a calculated one from the Alexandria database"}, "ground_state": {"method": "r²SCAN", "program": "dft", "energy_above_hull_meV_per_atom": 85, "magnetic_order": "none"}, "notes_on_the_results": {"notes": ["By Löwdin's projections in the DFT code, Ir's d orbitals hold 8.26 electrons, and dxy + dx²−y² − (dxz + dyz)/2 − dz² is −0.12, with z along the axis of Vzz. These counts move charge from anions to cations, so they compare only between sites with like neighbours, and to about 0.03 electron. A positive imbalance makes Vzz more positive, but uneven p orbitals, which aren't counted, often outweigh it.", "The gradient at Ir is less sure than the known error says.", "At Sr, In and Sn, a coarser mesh of k-points may change the gradient by up to a quarter, or by 0.04 × 10²¹ V/m² where it is small."]}, "run_times": {"this_property": ["r²SCAN single point with electric field gradients (4 atoms, 12,348 k-points): 89 s on 4 vCPUs (Intel Xeon).", "r²SCAN single point with electric field gradients on a coarser k-mesh as a check (4 atoms, 5,324 k-points): 73 s on 4 vCPUs (Intel Xeon).", "r²SCAN single point (4 atoms, 2,646 k-points): 65 s on 4 vCPUs (Intel Xeon).", "Together these used 15 vCPU-minutes."]}}